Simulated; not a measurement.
{"formula": "SiO2", "space_group": "I-42d", "property": "barrier to an ion's migration", "of": {"ion": "O", "charge": -2, "mechanism": "interstitial", "path": "the easiest"}, "method": {"name": "a search for hops in the learned potential PET-MAD, which gave no path to be calculated in r²SCAN", "program": "UPET 0.3.1 and ASE 3.30", "known_error": "For insulators' own interstitials we have compared only four barriers with measurements, and plain r²SCAN was 0.2 to 0.4 eV too low for F in three fluorites, and 0.06 for Ag in AgBr."}, "notes": ["Within one search, any second potential only recalculates the energies, with no atom moved, and its figures aren't given here.", "The remaining notes are on the crystal's structure and ground state.", "A real form can lie above another if it is made at high pressure or temperature. DFT can also misrank two forms, as r²SCAN puts rutile above anatase, and hcp Co above bcc.", "The gap in r²SCAN is typically 20 to 30% too narrow, by our tests."], "caution": "The crystal's structure or ground state is in some doubt; see the notes after the results.", "structure": {"cell": {"a": 4.951, "c": 7.315}, "sites": [["Si", "4a", 0, 0, 0], ["O", "8d", 0.0972, 0.25, 0.125]], "relaxed_in": "r²SCAN", "starting_structure": "a calculated one from the Materials Project"}, "values": {"barrier_eV": null}, "ground_state": {"method": "r²SCAN", "program": "dft", "energy_above_hull_meV_per_atom": 6, "magnetic_order": "none"}, "notes_on_the_results": {"notes": ["No barrier is given, since in the learned potential PET-MAD the atoms round the interstitial rearrange too far for it to be followed from site to site, which can be a sign that the crystal itself is unstable. That rests on structures that the potential relaxed and DFT didn't.", "The remaining notes are on the crystal's structure and ground state.", "The crystal lies 6 meV per atom above another structure of this formula, a measured one (COD 9005017) in space group P3_221."]}, "run_times": {"this_property": ["The learned potential PET-MAD, relaxations and nudged elastic bands for an interstitial's hops, unfinished (49 atoms): 48 s on 16 vCPUs (AMD EPYC)."]}}